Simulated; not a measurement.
{"material": "amorphous SiO₂/largely crystalline HfO₂ with an oxide layer of Tm, at 3.6×10¹⁴ cations/cm²", "family": "thinner and thicker dipole layers between amorphous silica and largely crystalline hafnia", "design": {"dopant": "Tm", "codopant": null, "share": 50, "cations": 4}, "added_cations_1e14_per_cm2": {"Tm": 3.63}, "method": "Learned potentials made this structure. NEP89 quenched the two films, and PET-MAD relaxed them, and then, with every mass set to 25 u, melted the middle of the stack at 5000 K, held it at 3200 K for 4.5 ps, cooled it to 1400 K in 9 ps and then to 100 K, and relaxed it. r²SCAN in our DFT code at 500 eV (PAW, Γ point, dipole correction) then relaxed it for up to 12 steps, towards 0.12 eV/Å. Atoms tagged 0 stayed where the potentials put them, and those tagged 2 moved as one body. The undoped stacks' and crystalline oxides' values were calculated beforehand in our DFT code, with the same PAW files. A threshold shift is the vacuum step of a blank, which is the same stack with a layer of HfO₂, less this stack's. The learned potential is poor for open 4f shells, so it melted Lu in place of Tm, and only the DFT relaxation tells the two apart. There Tm is trivalent, with its 4f electrons held in the core, so their levels are left out of the gap. The blank's layer has as many cations as this one. What HSE06 adds to the blank is taken from a blank with eight. No cell was tested for whether bonds still join the silica to the hafnia.", "check_against_measurements": "At this dose the method failed its check. With La, Al and Y, mean shifts from the blank were 0.165 V off, where predicting no shift gives 0.166, though the three came out in the measured order. From the stack with no layer, which wasn't the check's zero, they were 0.05 V off. The measured values were interpolated or scaled from other doses, and the other elements and quantities are unchecked at this one. No measured shift was compared for Tm.", "limits": "There is no silicon channel, gate metal or fixed charge, and the layer was put at the interface by hand. The potentials have no explicit long-range electrostatics. PET-MAD's energies favour large dipoles more than r²SCAN's do, so it probably exaggerates differences between layers. The slab's free faces can set its gap. The melt's height is fixed by an assumed volume for each oxide, which the added thickness mostly repeats.", "note": "This is one small glass. Its step scatters from glass to glass by 0.6 to 1.2 V, depending on the layer, so only the mean of many is a prediction. A state's shares are as our DFT code divides it among the atoms, and another division would give other shares.", "caution": "Some of these results are doubtful; see the notes after them.", "zero_of_the_shifts": "The blank only adds HfO₂ to HfO₂, which should shift nothing, yet its vacuum step lies 0.21 ± 0.05 V from that of the stack with no layer, for an unknown cause. So the zero of these shifts is unsure by about that much, and those from the blank were mostly more negative than the measured ones. This layer's mean shift is negative from the blank and positive from the stack with no layer, so the calculation doesn't show which way it moves a threshold.", "threshold_shift_of_all_cells_V": {"mean": -0.012, "standard_error": 0.068, "cells": 128, "mean_from_the_stack_with_no_layer": 0.201}, "r2SCAN": {"vacuum_step_hafnia_less_silica_eV": -1.748, "slab_gap_eV": 4.035, "highest_filled_state_shares": {"O": 0.94, "Si": 0.04, "Hf": 0.0, "Tm": 0.02}, "lowest_empty_state_shares": {"O": 0.42, "Si": 0.0, "Hf": 0.57, "Tm": 0.01}, "threshold_shift_V": 0.575, "largest_force_left_eV_per_angstrom": 0.084, "dopants": {"Tm": {"effective_coordination_number": 4.94, "oxygen_bond_angstrom": 2.177, "share_of_its_oxygens_on_Si": 0.39, "share_of_its_oxygens_on_Hf": 0.83}}, "Si_O_Si_bridges": 43, "oxygens_on_one_Si": 11, "O_O_bonds": 0}, "structure_from_the_learned_potentials": {"cell_angstrom": [10.5, 10.5, 28.0], "elements": "O Si O Si O O O Si O O Si Si O O Si Si O Si O Si O O O O O O Si O O Si Si O Si O O O O O O O O O Si O Si Si Si Si O O O O O O O O Si Si O O O O Si Si O O Si O O O O Si O O Hf O Hf O O O O O O O Hf Hf O Hf O O O O O O O O O O O Hf O Hf O O O Hf Hf O Hf O Hf O O O O Hf O O O O O Hf Hf Hf O Hf O Hf O O O O O Hf Hf O Hf Hf Hf O Hf O Hf O O O O Tm O Tm O Tm O Tm", "tags": "1001101011100111000101100011100111001000000110010111100010001011001111101211211111111112221221112222222121112221222121212221111122212112222111221111111111", "positions_angstrom": [[6.403, 1.333, 12.317], [8.084, 5.656, 6.712], [2.458, 1.23, 7.908], [0.723, 1.241, 11.626], [4.03, 6.156, 10.081], [4.621, 7.228, 5.617], [2.501, 3.26, 9.926], [8.967, 0.831, 7.296], [4.144, 7.578, 12.268], [5.924, 8.064, 10.434], [4.182, 9.358, 16.505], [7.81, 8.662, 6.913], [7.625, 8.585, 8.546], [8.409, 6.431, 10.926], [3.177, 6.568, 11.414], [6.666, 9.239, 9.632], [8.011, 5.58, 8.34], [2.859, 3.557, 5.879], [8.404, 7.239, 6.385], [8.451, 6.493, 12.625], [5.014, 1.647, 7.354], [9.323, 7.876, 12.845], [10.229, 2.508, 11.908], [6.356, 9.006, 6.281], [0.539, 3.223, 8.076], [4.599, 8.04, 8.08], [6.315, 2.645, 11.349], [9.603, 4.311, 10.077], [6.731, 6.896, 12.743], [5.016, 5.669, 6.031], [3.93, 6.607, 8.506], [7.534, 10.078, 10.72], [1.236, 7.381, 9.332], [5.128, 3.568, 11.784], [9.648, 1.973, 6.347], [4.716, 5.544, 7.609], [1.357, 1.11, 10.1], [10.43, 6.488, 9.064], [6.643, 5.344, 5.947], [5.637, 10.237, 8.87], [2.336, 6.854, 8.264], [2.965, 3.714, 7.49], [6.07, 1.26, 8.502], [7.73, 3.379, 11.582], [5.693, 7.937, 12.008], [10.417, 3.417, 6.558], [4.815, 8.59, 6.551], [9.196, 9.105, 13.919], [9.85, 0.458, 8.59], [10.386, 10.336, 11.303], [8.494, 10.396, 13.194], [1.086, 3.71, 15.167], [1.802, 7.214, 10.859], [3.967, 4.629, 5.284], [7.546, 1.38, 7.854], [0.984, 8.976, 9.156], [7.172, 10.437, 12.274], [3.644, 0.997, 6.766], [3.87, 9.921, 6.336], [9.304, 4.615, 6.327], [2.94, 10.214, 15.771], [1.226, 3.705, 5.575], [9.065, 5.764, 9.585], [9.273, 3.746, 11.531], [8.76, 9.914, 6.508], [3.258, 1.998, 5.519], [0.362, 10.363, 9.683], [6.071, 9.322, 12.759], [6.085, 2.186, 9.807], [9.501, 4.966, 12.662], [1.902, 1.485, 12.719], [2.073, 2.758, 8.442], [6.458, 2.269, 17.062], [3.1, 8.971, 20.894], [4.758, 3.645, 17.467], [4.707, 5.033, 18.871], [1.348, 7.857, 21.18], [3.514, 3.386, 14.203], [4.896, 7.526, 19.076], [10.322, 7.747, 17.037], [10.034, 5.059, 16.843], [10.059, 2.471, 17.212], [6.44, 4.725, 17.094], [1.373, 5.125, 18.695], [1.262, 3.698, 17.335], [1.354, 8.546, 16.013], [0.972, 10.371, 17.856], [10.099, 10.444, 22.283], [8.347, 4.042, 22.709], [4.846, 4.041, 22.716], [3.199, 8.133, 17.103], [8.35, 1.236, 22.658], [1.35, 9.296, 22.706], [3.151, 4.988, 16.8], [8.191, 2.339, 19.047], [4.878, 6.073, 14.818], [10.098, 8.972, 20.893], [8.347, 9.294, 22.708], [4.848, 6.484, 22.659], [3.1, 5.191, 22.285], [10.095, 1.194, 20.698], [3.1, 10.441, 22.285], [1.345, 6.485, 22.652], [8.379, 5.102, 18.738], [1.344, 1.237, 22.655], [10.067, 1.055, 18.583], [6.556, 6.18, 18.62], [2.947, 2.409, 16.952], [6.598, 10.442, 22.285], [3.101, 3.722, 20.894], [8.346, 2.606, 21.183], [4.796, 2.258, 19.022], [6.594, 3.722, 20.895], [3.1, 1.195, 20.703], [4.849, 9.292, 22.712], [8.185, 3.596, 17.339], [6.593, 6.445, 20.703], [6.916, 7.233, 16.936], [6.596, 8.973, 20.893], [1.306, 2.329, 19.04], [10.098, 6.444, 20.698], [8.347, 7.857, 21.182], [6.597, 5.19, 22.287], [10.171, 6.352, 18.591], [1.754, 6.885, 15.034], [3.098, 5.342, 14.697], [1.405, 7.562, 19.116], [9.746, 4.736, 14.848], [1.351, 4.043, 22.708], [3.099, 6.445, 20.701], [4.852, 1.235, 22.661], [8.258, 0.011, 18.115], [8.349, 6.483, 22.652], [3.147, 6.524, 18.576], [6.455, 7.243, 15.002], [10.099, 3.72, 20.893], [4.848, 7.854, 21.184], [1.35, 2.606, 21.181], [10.099, 5.191, 22.282], [8.404, 7.618, 19.056], [6.495, 1.016, 18.547], [8.079, 8.7, 15.045], [4.847, 2.604, 21.185], [6.597, 1.196, 20.701], [0.092, 9.455, 14.69], [2.81, 5.396, 12.488], [8.273, 6.132, 14.343], [3.144, 3.342, 11.87], [5.297, 8.826, 15.51], [8.448, 8.672, 17.161], [4.811, 10.31, 17.735], [2.878, 0.854, 18.492], [8.472, 3.474, 15.315], [2.342, 1.842, 14.842]]}, "structure_after_r2SCAN": {"cell_angstrom": [10.5, 10.5, 28.0], "elements": "O Si O Si O O O Si O O Si Si O O Si Si O Si O Si O O O O O O Si O O Si Si O Si O O O O O O O O O Si O Si Si Si Si O O O O O O O O Si Si O O O O Si Si O O Si O O O O Si O O Hf O Hf O O O O O O O Hf Hf O Hf O O O O O O O O O O O Hf O Hf O O O Hf Hf O Hf O Hf O O O O Hf O O O O O Hf Hf Hf O Hf O Hf O O O O O Hf Hf O Hf Hf Hf O Hf O Hf O O O O Tm O Tm O Tm O Tm", "tags": "1001101011100111000101100011100111001000000110010111100010001011001111101211211111111112221221112222222121112221222121212221111122212112222111221111111111", "positions_angstrom": [[6.361, 1.303, 12.333], [8.084, 5.656, 6.712], [2.458, 1.23, 7.908], [0.635, 1.145, 11.582], [3.991, 6.095, 10.069], [4.621, 7.228, 5.617], [2.491, 3.208, 9.928], [8.967, 0.831, 7.296], [4.047, 7.485, 12.248], [5.858, 8.029, 10.379], [3.83, 8.883, 16.412], [7.81, 8.662, 6.913], [7.625, 8.585, 8.546], [8.336, 6.324, 10.907], [3.106, 6.449, 11.398], [6.637, 9.213, 9.623], [8.011, 5.58, 8.34], [2.859, 3.557, 5.879], [8.404, 7.239, 6.385], [8.31, 6.327, 12.596], [5.014, 1.647, 7.354], [9.16, 7.697, 12.894], [10.211, 2.45, 11.876], [6.356, 9.006, 6.281], [0.539, 3.223, 8.076], [4.599, 8.04, 8.08], [6.283, 2.61, 11.358], [9.616, 4.272, 10.025], [6.576, 6.806, 12.654], [5.016, 5.669, 6.031], [3.93, 6.607, 8.506], [7.484, 10.027, 10.746], [1.234, 7.378, 9.328], [5.109, 3.539, 11.828], [9.648, 1.973, 6.347], [4.716, 5.544, 7.609], [1.325, 1.046, 10.097], [10.43, 6.488, 9.064], [6.643, 5.344, 5.947], [5.637, 10.237, 8.87], [2.336, 6.854, 8.264], [2.965, 3.714, 7.49], [6.07, 1.26, 8.502], [7.723, 3.308, 11.51], [5.574, 7.893, 11.939], [10.417, 3.417, 6.558], [4.815, 8.59, 6.551], [8.906, 8.881, 13.978], [9.85, 0.458, 8.59], [10.266, 10.278, 11.255], [8.335, 10.233, 13.262], [0.716, 3.234, 15.069], [1.759, 7.166, 10.859], [3.967, 4.629, 5.284], [7.546, 1.38, 7.854], [0.984, 8.976, 9.156], [7.059, 10.368, 12.281], [3.644, 0.997, 6.766], [3.87, 9.921, 6.336], [9.304, 4.615, 6.327], [2.586, 9.831, 15.831], [1.226, 3.705, 5.575], [9.07, 5.737, 9.57], [9.261, 3.684, 11.458], [8.76, 9.914, 6.508], [3.258, 1.998, 5.519], [0.32, 10.324, 9.668], [5.896, 9.291, 12.688], [6.032, 2.167, 9.818], [9.462, 4.859, 12.619], [1.822, 1.255, 12.655], [2.073, 2.758, 8.442], [6.051, 1.755, 16.922], [2.663, 8.372, 20.751], [4.351, 3.136, 17.35], [4.315, 4.47, 18.773], [0.911, 7.258, 21.036], [3.226, 3.096, 14.191], [4.483, 6.96, 18.936], [9.873, 7.207, 16.936], [9.671, 4.553, 16.74], [9.633, 1.942, 17.056], [6.014, 4.219, 16.936], [0.945, 4.557, 18.61], [0.82, 3.173, 17.231], [0.938, 8.138, 16.098], [0.518, 9.794, 17.74], [9.662, 9.845, 22.139], [7.91, 3.443, 22.565], [4.409, 3.442, 22.573], [2.849, 7.673, 17.016], [7.913, 0.637, 22.514], [0.913, 8.697, 22.563], [2.767, 4.564, 16.72], [7.787, 1.816, 18.903], [4.519, 5.734, 14.734], [9.66, 8.373, 20.75], [7.91, 8.695, 22.565], [4.411, 5.886, 22.516], [2.662, 4.592, 22.141], [9.658, 0.596, 20.555], [2.663, 9.842, 22.142], [0.908, 5.887, 22.508], [7.955, 4.541, 18.562], [0.907, 0.638, 22.512], [9.631, 0.539, 18.446], [6.153, 5.648, 18.457], [2.551, 1.958, 16.868], [6.161, 9.843, 22.142], [2.664, 3.123, 20.75], [7.909, 2.007, 21.039], [4.372, 1.707, 18.88], [6.157, 3.124, 20.752], [2.663, 0.596, 20.559], [4.412, 8.694, 22.569], [7.75, 3.067, 17.145], [6.156, 5.846, 20.56], [6.502, 6.739, 16.773], [6.159, 8.374, 20.749], [0.874, 1.749, 18.892], [9.661, 5.845, 20.555], [7.91, 7.258, 21.039], [6.16, 4.592, 22.143], [9.746, 5.797, 18.454], [1.333, 6.486, 15.034], [2.743, 5.042, 14.656], [0.999, 7.014, 18.942], [9.426, 4.346, 14.749], [0.914, 3.445, 22.565], [2.662, 5.846, 20.558], [4.414, 0.637, 22.518], [7.844, -0.511, 18.047], [7.912, 5.884, 22.509], [2.743, 5.97, 18.44], [6.102, 6.87, 14.841], [9.662, 3.121, 20.75], [4.411, 7.256, 21.04], [0.913, 2.007, 21.038], [9.662, 4.593, 22.138], [7.952, 7.038, 18.929], [6.089, 0.501, 18.42], [7.7, 8.4, 14.97], [4.41, 2.006, 21.042], [6.16, 0.598, 20.558], [-0.244, 9.186, 14.836], [2.703, 5.247, 12.435], [7.992, 5.804, 14.236], [3.123, 3.172, 11.88], [4.908, 8.437, 15.338], [8.031, 8.169, 17.079], [4.503, 9.767, 17.659], [2.479, 0.312, 18.319], [8.104, 3.097, 15.136], [2.071, 1.477, 14.756]]}, "notes_on_the_results": {"known_limit": "Where our DFT code holds a lanthanide's 4f shell in the core, it uses pslibrary's PAW files with an added f projector. That projector was set by agreement with VASP, so a repeat in VASP isn't wholly independent. "}, "run_times": ["melt and quench of 2 cells with the learned potential PET-MAD, 64 runs (154 atoms): 1,906 to 5,126 s each on 4 vCPUs (AMD EPYC, Intel Xeon).", "r²SCAN relaxation in our DFT code, 128 runs (154 atoms): 114 to 823 s each on 16 vCPUs (AMD EPYC, Intel Xeon).", "HSE06 single point in our DFT code, 4 runs (154 atoms): 477 to 564 s each on 16 vCPUs (AMD EPYC)."]}